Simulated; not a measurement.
{"formula": "InRhSbO6", "space_group": "P-31c", "property": "plasma frequency and Fermi velocity", "method": {"name": "r²SCAN", "program": "The DFT code and BoltzTraP2 26.3.1", "known_error": "In our tests on 28 metals, its plasma frequencies missed the measured ones by 13% in the median and were mostly too high, most of all in the magnets Fe and FeSn, at 1.7 and 2.6 times the measured."}, "notes": ["BoltzTraP2 interpolated the bands from 315 irreducible k-points. The sums over the Fermi surface are at 300 K, without spin–orbit coupling. The plasma frequency is Drude's, unscreened. All electrons are taken to have one mean free path λ, which isn't calculated. Correlations that make electrons heavier are left out.", "These are the figures of the magnetic order that is given, and can change much with that order.", "The remaining notes are on the crystal's structure and ground state.", "Without a U, r²SCAN can turn an insulating oxide or halide with moments into a metal.", "The magnetic orders were compared without spin–orbit coupling, which is strong on Rh, and can change which is lowest.", "r²SCAN can give a metal moments that are too large, or that the real one lacks, and can choose the wrong order."], "caution": "The crystal's structure or ground state is in some doubt; see the notes after the results.", "structure": {"cell": {"a": 5.184, "c": 9.091}, "sites": [["In", "2b", 0, 0, 0], ["Rh", "2c", "1/3", "2/3", 0.25], ["Sb", "2d", "2/3", "1/3", 0.25], ["O", "12i", 0.0007, 0.352, 0.1333]], "relaxed_in": "r²SCAN", "starting_structure": "a calculated one from the Alexandria database"}, "values": {"plasma_frequency_eV": 1.16, "rms_fermi_velocity_1e5_m_per_s": 1.38, "resistivity_times_mean_free_path_1e-16_ohm_m2": 54.2, "lowest_plasma_frequency_eV": 0.88, "highest_plasma_frequency_eV": 1.28, "resistivity_times_mean_free_path_along_best_axis_1e-16_ohm_m2": 48.5, "resistivity_times_mean_free_path_along_worst_axis_1e-16_ohm_m2": 71.0, "spin_polarisation_of_current_percent": -100}, "ground_state": {"method": "r²SCAN", "program": "dft", "energy_above_hull_meV_per_atom": 79, "magnetic_order": "ferromagnetic"}, "notes_on_the_results": {"notes": ["The plasma frequency is 1.28 eV in the ab plane and 0.88 along c, with a root mean square of 1.16.", "The resistivity times λ is 48.5 × 10⁻¹⁶ Ω m² in the ab plane and 71.0 along c, with a harmonic mean of 54.2.", "The mean plasma frequency is 0.01 eV for the majority spin and 1.16 eV for the minority spin, which add in squares. In these sums the two spins have 0.00 and 0.32 states per eV and atom. With one relaxation time, the current's spin polarisation is 100%, in favour of the minority spin.", "The remaining notes are on the crystal's structure and ground state.", "The Rh ions lie on a symmetry axis and, by a rough count from the net moment, may have their d level partly filled. Uniform strains that split it led to no clearly lower state, but no run started from a Jahn–Teller distortion that alternates from ion to ion. So r²SCAN could have missed a gap that needs such a distortion, or an order of the orbitals or charges."]}, "run_times": {"this_property": ["r²SCAN single point with band energies, 5 runs (18 atoms, 600 k-points, spin-polarised): from 23 s (bands at 50 k-points) to 51 s (bands at 320 k-points) on 16 vCPUs (AMD EPYC), summing to 3.1 min.", "BoltzTraP2, band interpolation and Boltzmann transport, 3 runs (18 atoms, 9 bands): from 3 s (50 irreducible k-points) to 5 s (315 irreducible k-points) on 4 vCPUs, summing to 12 s.", "Together these used 51 vCPU-minutes."]}}